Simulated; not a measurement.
{"material": "amorphous Sb₂₅In₁₀Te₄₉Se₁₆", "family": "selector and phase-change alloys", "design": {"base": "Te", "second": "In", "second_percent": 10, "third": "Se", "third_percent": 16, "fourth": "Sb", "fourth_percent": 25}, "nominal_atomic_percent": {"In": 10.0, "Sb": 25.0, "Se": 16.0, "Te": 49.0}, "method": "One cell of this glass, which learned potentials quenched from the melt and DFT then relaxed. One cell's values scatter about the glass's. The melts were cooled under a load, which was chosen to bring six trial glasses near their measured densities. So fast a quench leaves more disorder than a real glass has, and the composition may really crystallise or unmix. VASP then calculated the cells in r²SCAN+rVV10 at one k-point, without spin. A cell counts as relaxed if no force is over 0.15 eV/Å. A learned potential proposes how the ions follow a strain or a field, and directions in which it slides are pinned. That can leave one cell's modulus a fifth too high. The moduli are Voigt's averages, an upper bound. Neighbours are counted within 0.4 Å of the sum of their covalent radii but not across four-membered rings, and their means are over the atoms. The mean bond length averages each kind of bond's median. The formation energy is from the elements' crystals and molecules, whose runs had their own cutoff and k-meshes, with no correction. The electrons' responses are plain r²SCAN's. The spectrum is of independent electrons on a finer mesh, with the empty bands raised by HSE06's shift. Tauc's line is fitted where α is 100,000 to 400,000 per cm. The index is at 1550 nm, from that spectrum alone. The index leaves out the defects' absorption, below the Tauc gap or under 0.25 eV in r²SCAN. A nearly gapless cell's index can be a fifth from the others'.", "check_against_measurements": {"summary": "Against measurements on chalcogenide films and glasses, this method's mean error, and its root-mean-square error in a change, were: density 3% low and 4% (32 cases, and 1 with no value); Young's modulus 14% low and 20% (32 cases); index 7% high and 11% (18 cases); dielectric constant κ 4% high and 24% (8 cases, and 2 with no value); Tauc gap 22% low and 29% (27 cases). Over amorphous materials of all sorts, they were 1% high and 2% for 50 bond lengths, and 1% high and 13% for 53 coordination numbers. Between like materials the Tauc gap did no better than predicting no change. There were too few cases to judge dielectric constant κ. No formation energy or thermal conductivity was compared.", "properties": {"density": {"bar": "met", "least_change_taken_as_resolved": "10%"}, "Young's modulus": {"bar": "missed, with an error in a change of 20%, against a bar of 13% and 44% for predicting no change", "least_change_taken_as_resolved": "22%"}, "refractive index": {"bar": "missed, with an error in a change of 11%, against a bar of 3.5% and 22% for predicting no change", "least_change_taken_as_resolved": "13%"}, "mean bond length": {"bar": "missed, with an error in a change of 2.7% among films, against a bar of 2% and 22% for predicting no change", "least_change_taken_as_resolved": "4%"}, "mean coordination number": {"bar": "missed, with an error in a change of 13% (15% among films), against a bar of 10% and 69% for predicting no change", "least_change_taken_as_resolved": "17%"}}, "failed": {"Tauc gap, between like materials": "an error in a change of 29%, against a bar of 9% and 24% for predicting no change"}}, "atoms_in_the_cell": {"In": 10, "Sb": 24, "Se": 16, "Te": 48}, "density_g_per_cm3": 5.779, "youngs_modulus_gpa": 24.37, "mean_coordination": 2.878, "mean_bond_length_angstrom": 2.831, "formation_energy_ev_per_atom": -0.122, "bulk_modulus_gpa": 19.53, "shear_modulus_gpa": 9.431, "failures": [], "structure_from_the_learned_potential": {"cubic_cell_side_angstrom": 14.73, "positions_angstrom": {"In": [[0.465, 6.752, 8.095], [4.283, 13.718, 2.102], [0.508, 10.351, 6.525], [8.251, 1.32, 2.241], [2.884, 3.389, 11.253], [0.836, 0.821, 4.186], [1.069, 14.397, 11.6], [9.06, 10.668, 13.903], [4.544, 10.106, 3.282], [7.57, 11.689, 4.778]], "Sb": [[1.92, 7.432, 4.327], [14.708, 6.3, 1.866], [0.582, 6.624, 12.252], [3.593, 7.771, 6.751], [9.353, 5.266, 0.236], [5.018, 9.642, 14.372], [7.212, 5.222, 9.196], [12.77, 2.889, 6.928], [8.301, 8.76, 2.421], [6.463, 3.269, 13.274], [14.632, 10.726, 1.834], [10.453, 1.605, 11.319], [8.865, 7.67, 11.564], [3.589, 11.575, 10.523], [6.482, 11.426, 10.71], [11.325, 13.38, 7.981], [3.597, 13.557, 5.917], [0.279, 10.679, 12.841], [11.491, 10.739, 4.458], [4.623, 2.434, 3.723], [3.683, 5.474, 0.625], [7.731, 8.78, 7.66], [11.924, 2.193, 3.079], [8.161, 4.599, 4.556]], "Se": [[8.87, 9.28, 4.983], [1.927, 9.013, 8.456], [9.407, 2.284, 4.563], [6.578, 6.577, 6.946], [13.755, 8.693, 11.792], [9.998, 13.012, 4.646], [3.492, 11.329, 1.079], [1.804, 10.029, 4.124], [6.878, 11.066, 2.244], [13.526, 12.238, 3.631], [5.858, 3.655, 5.744], [6.458, 11.593, 13.346], [7.953, 8.151, 14.065], [10.235, 10.276, 1.535], [2.734, 5.415, 7.548], [2.012, 13.332, 3.395]], "Te": [[13.87, 5.401, 10.073], [3.391, 13.383, 12.662], [10.18, 6.208, 2.745], [3.895, 5.763, 10.182], [13.936, 7.83, 5.842], [10.503, 14.103, 2.316], [1.157, 12.986, 7.252], [4.717, 14.027, 8.585], [6.934, 0.244, 14.642], [12.935, 8.462, 2.073], [14.721, 2.194, 1.9], [10.593, 2.705, 0.408], [5.117, 10.802, 6.05], [7.374, 0.102, 8.075], [8.765, 3.892, 11.736], [8.737, 14.09, 11.368], [2.544, 4.329, 3.056], [3.295, 9.226, 12.161], [9.63, 13.622, 14.014], [5.814, 2.797, 8.455], [10.14, 10.125, 11.36], [10.218, 7.602, 8.524], [1.925, 7.751, 0.37], [4.8, 7.35, 3.244], [4.219, 1.242, 0.504], [5.25, 1.736, 11.23], [13.438, 5.223, 13.93], [0.237, 4.101, 5.656], [11.698, 13.126, 10.808], [13.539, 1.551, 9.336], [12.629, 4.858, 4.194], [5.449, 5.929, 12.639], [8.696, 12.236, 7.809], [12.236, 10.717, 7.306], [1.868, 3.739, 13.82], [12.834, 11.692, 14.368], [6.294, 14.346, 4.036], [11.269, 6.972, 13.69], [10.136, 1.646, 8.512], [9.83, 4.877, 8.048], [2.768, 1.681, 5.975], [6.783, 3.917, 2.136], [1.624, 1.507, 9.464], [14.013, 14.419, 0.567], [13.007, 0.5, 5.432], [6.351, 8.634, 10.292], [13.847, 1.088, 12.964], [14.482, 12.142, 10.398]]}}, "structure_relaxed_by_dft": {"cubic_cell_side_angstrom": 14.877, "positions_angstrom": {"In": [[0.932, 7.036, 8.297], [4.343, 13.849, 2.133], [0.614, 10.467, 6.78], [8.465, 1.398, 2.061], [2.81, 3.53, 11.138], [0.849, 0.726, 4.272], [1.022, 14.632, 11.661], [8.964, 10.776, 14.074], [4.56, 10.047, 3.456], [7.783, 11.591, 4.996]], "Sb": [[1.473, 7.405, 4.603], [0.118, 6.528, 2.155], [0.36, 6.812, 12.437], [4.177, 7.622, 6.394], [9.309, 5.309, 0.247], [4.981, 9.659, 14.597], [7.326, 5.128, 9.406], [12.916, 3.003, 7.117], [8.426, 8.867, 2.505], [6.419, 3.154, 13.349], [0.046, 10.906, 2.047], [10.484, 1.657, 11.105], [8.843, 7.705, 11.815], [3.559, 11.755, 10.79], [6.461, 11.598, 10.927], [11.363, 13.416, 7.976], [3.64, 13.654, 6.027], [0.295, 10.892, 13.007], [11.668, 10.907, 4.388], [4.905, 2.323, 3.893], [3.517, 5.224, 0.302], [7.782, 8.93, 7.846], [12.104, 2.257, 3.065], [8.491, 4.665, 4.474]], "Se": [[9.14, 9.271, 5.018], [2.123, 9.316, 8.614], [9.711, 2.319, 4.456], [6.71, 6.703, 6.996], [13.659, 8.939, 12.268], [10.066, 13.142, 4.565], [3.537, 11.368, 1.244], [1.757, 9.988, 4.245], [6.89, 11.102, 2.478], [13.678, 12.457, 3.706], [6.221, 3.626, 5.871], [6.388, 11.673, 13.57], [7.824, 8.253, 14.248], [10.276, 10.398, 1.473], [2.996, 5.478, 7.448], [2.031, 13.442, 3.363]], "Te": [[14.38, 5.484, 10.05], [3.236, 13.553, 12.935], [10.365, 6.259, 2.678], [4.041, 5.841, 10.154], [14.034, 7.937, 6.166], [10.62, 14.22, 2.244], [1.079, 13.214, 7.168], [4.691, 14.037, 8.697], [6.944, 0.176, 14.804], [13.166, 8.697, 2.032], [0.357, 2.334, 1.966], [10.631, 2.778, 0.341], [5.269, 10.8, 6.176], [7.357, 0.134, 8.207], [8.735, 3.861, 11.786], [8.785, 14.316, 11.401], [2.325, 4.184, 2.884], [3.3, 9.312, 12.349], [9.636, 13.811, 14.066], [5.842, 2.799, 8.459], [10.017, 10.226, 11.511], [10.205, 7.641, 8.825], [2.106, 7.73, 0.46], [4.926, 7.212, 3.586], [4.285, 1.366, 0.694], [5.121, 1.736, 11.304], [13.284, 5.278, 13.847], [0.252, 4.188, 5.818], [11.91, 13.154, 10.811], [13.704, 1.608, 9.487], [12.862, 4.888, 4.247], [5.372, 5.899, 12.75], [8.699, 12.366, 7.843], [12.389, 10.841, 7.246], [1.61, 3.758, 13.663], [13.097, 12.072, 14.634], [6.387, 14.638, 4.034], [11.18, 7.124, 13.794], [10.06, 1.662, 8.297], [9.907, 4.924, 8.146], [2.91, 1.598, 5.977], [6.952, 3.971, 2.189], [1.597, 1.537, 9.442], [14.54, 14.456, 0.43], [13.105, 0.647, 5.462], [6.188, 8.866, 10.257], [13.88, 1.073, 13.099], [14.642, 12.302, 10.475]]}}, "run_times": ["melt and quench on a learned NEP in LAMMPS, and an anneal on PET-MAD-S 1.6, 6 runs (98 to 102 atoms): 945 to 1,541 s each on 4 vCPUs (AMD EPYC).", "r²SCAN+rVV10 relaxation in VASP, 6 runs (98 to 102 atoms): 762 to 2,425 s each on 16 vCPUs (AMD EPYC, Intel Xeon).", "r²SCAN response to a field in VASP, with no result, 3 runs: 74 to 158 s each on 16 vCPUs (AMD EPYC, Intel Xeon).", "r²SCAN+rVV10 elastic constants in VASP, 5 runs (98 to 102 atoms): 962 to 2,632 s each on 16 vCPUs (AMD EPYC, Intel Xeon).", "HSE06 levels in VASP, 4 runs (98 to 102 atoms): 213 to 380 s each on 16 vCPUs (AMD EPYC, Intel Xeon).", "r²SCAN optical spectrum in VASP, 4 runs (98 to 102 atoms): 483 to 827 s each on 16 vCPUs (AMD EPYC, Intel Xeon).", "r²SCAN response to a field in VASP (102 atoms): 3,728 s on 16 vCPUs (AMD EPYC).", "r²SCAN+rVV10 force constants in VASP (102 atoms): 646 s on 16 vCPUs (AMD EPYC).", "r²SCAN+rVV10 elastic constants in VASP, with no result: 1,204 s on 16 vCPUs (AMD EPYC)."]}